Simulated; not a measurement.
{"subject": "Diffusion of one Fe adatom on bare NiSi(010), in the setting Pnma, whose b is the shortest axis", "series": ["Adatoms on bare NiSi(010), in the setting Pnma, whose b is the shortest axis, in which the adatom changes", "Fe adatoms on bare faces of compounds and semiconductors, in which the substrate changes"], "substrate": "The cell has Ni₄₀Si₄₀ and one adatom, in 10.18 × 11.09 Å at 90°, and is 22.1 Å high. The slab was cut from the bulk crystal, with 5 atomic layers. The lowest 2 are held at the bulk's places. Its lattice constants are r²SCAN+rVV10's. This five-layer slab takes a (1×2) distortion of up to 0.5 Å, which is calculated and not a measured one, and an adsorbate can change it. So a structure in which the slab's atoms have moved far can count some of that gain as binding. The clean slab was relaxed in each semilocal method, also from one random shake, which found nothing lower by over 0.02 eV.", "method": {"r²SCAN+rVV10": "Plane-wave PAW in the DFT code, with a cutoff of 510 eV (the middle of a smooth one), 3 × 3 k-points centred on Γ, Gaussian smearing of 0.15 eV extrapolated to zero, and a dipole correction. Spin is collinear, with a free moment. Each site and saddle is converged to 0.03 eV/Å on DFT's own forces, and each saddle's DFT curvature along its path is negative or nearly zero, unless a doubt says otherwise. Forces had an SCF tolerance of 1e-6 eV an atom, which is looser than the default. Each energy had the default, and the program's search for lower electronic states.", "rev-vdW-DF2": "Converged in the same way in the same cell, with a cutoff of 420 eV. r²SCAN+rVV10's points didn't give its barriers, so it had a search of its own, from those paths.", "RPBE": "Converged in the same way in the same cell, with a cutoff of 420 eV. Its points began at r²SCAN+rVV10's, and it had no search of its own for other sites or paths.", "search": "The learned potential PET-OMat-S v1.0.0, corrected to this case's 57 r²SCAN+rVV10 points, proposed the structures. From 25 unlike places it found 4 sites and traced 8 paths between sites. Exchange with the surface's atoms isn't covered. Every energy here is DFT's, but which sites a saddle joins, and the stability of each point in other directions, rest on that corrected potential.", "left_out": "The energies have no zero-point or thermal part, and no spin–orbit coupling. The cell is neutral, and the surface has no defects but those named."}, "known_errors": ["Against 87 measured barriers on flat faces, mostly of metals, r²SCAN+rVV10's median error is 26% (0.08 eV), more often too high than too low, which misses our mark of 20%. Between cases that share an adatom or a substrate and differ by over 0.1 eV, it has the right order in 169 of 186 pairs, with a mean error of 47% of the mean difference. The measurements have errors too, and those of different laboratories sometimes differ severalfold. Only 9 of them aren't on metals (Ge(001), Si(001), TiO2(110), graphene), and there the median error is 31% (0.09 eV), or 26% in PBEsol.", "Against 26 measured adsorption energies of metal atoms, nearly all on metals, r²SCAN+rVV10's median error is 26% (0.53 eV; always guessing the measured median gives 15%), and it binds too strongly in 21. That misses our mark of 10%.", "A harder search from other starts, begun on another potential, was made for 19 random cases of this sort (4 slower ones, on the less symmetric faces above all, had not ended, and may do worse). It changed 1 of 18 barriers by over 0.03 eV (+0.12 eV), and 3 more had a value in only one of the searches. Rearranged structures are only met by chance, and it met one over 0.1 eV below the usual search's lowest in 4 of those cases. In one its lowest site was 0.1 eV (3%) lower.", "Thicker or wider slabs of this sort weren't tried with an adatom."], "meanings": "An adsorption energy is from the clean slab and the free atom, and is negative where the atom binds. A barrier for hopping is the highest saddle on the lowest route that was found from the adatom's lowest site to a copy of it, less that site's energy. A structure counts as rearranged, and not as a site, if an atom of the slab has left its place, or if the adatom lies over 2 Å below where it would touch the slab from above (by covalent radii).", "doubts": ["Some of these results are doubtful; see the notes after them."], "energies_eV": {"barrier for hopping, in the easiest direction": {"r²SCAN+rVV10": 1.015, "rev-vdW-DF2": 1.278, "RPBE": 1.049}, "barrier for hopping, in any other direction": {"r²SCAN+rVV10": 1.7, "rev-vdW-DF2": 1.93, "RPBE": 1.748}, "adsorption energy": {"r²SCAN+rVV10": -4.725, "rev-vdW-DF2": -4.938, "RPBE": -4.229}}, "agreement_between_methods": ["The barrier for hopping spans 0.263 eV among these 3 methods, or 24% of their mean size.", "The adsorption energy spans 0.709 eV among these 3 methods, or 15% of their mean size.", "They agree on the sign of each energy that more than one of them gives."], "rates_per_second": {"about": "At 25, 100, 250 and 400 °C, for crossing one copy of that saddle from the site that its barrier counts from, by transition-state theory with no tunnelling or recrossing. Every method takes r²SCAN+rVV10's prefactors, which treat the adatom alone, on a held slab, as a quantum harmonic oscillator. The prefactors haven't been checked against measurements, and an error of 0.1 eV in a barrier changes a rate 49-fold at 25 °C and 5.6-fold at 400 °C.", "hopping, in the easiest direction": {"prefactor": "6.4e12, 6.3e12, 6.3e12, 6.2e12 (from vibrations of 5.4, 5.6 and 6.9 THz at the site, and 4.8 and 7.0 THz across the saddle)", "r²SCAN+rVV10": "4.5e-5, 1.2e-1, 1.0e3, 1.6e5", "rev-vdW-DF2": "1.6e-9, 3.5e-5, 3.1e0, 1.7e3", "RPBE": "1.2e-5, 4.3e-2, 4.9e2, 8.7e4", "fastest_over_slowest": "2.8e4, 3.6e3, 3.4e2, 93"}, "hopping, in any other direction": {"prefactor": "7.6e12, 7.5e12, 7.4e12, 7.4e12 (from vibrations of 5.4, 5.6 and 6.9 THz at the site, and 4.4 and 6.5 THz across the saddle)", "r²SCAN+rVV10": "1.4e-16, 8.2e-11, 3.1e-4, 1.4e0", "rev-vdW-DF2": "1.8e-20, 6.4e-14, 1.9e-6, 2.6e-2", "RPBE": "2.2e-17, 1.9e-11, 1.1e-4, 6.0e-1", "fastest_over_slowest": "7.7e3, 1.3e3, 1.6e2, 53"}}, "routes_in_r²SCAN+rVV10": {"barrier for hopping, in the easiest direction": "On the corrected potential the route has 2 moves, of 3.1 and 3.1 Å, and advances by (5.1, 0.0) Å.", "barrier for hopping, in any other direction": "On the corrected potential the route has 8 moves, of 3.1, 2.2, 2.5, 2.2, 3.1, 2.2, 2.5 and 2.2 Å, and advances by (0.0, 11.1) Å."}, "sites_and_saddles_in_r²SCAN+rVV10": {"lowest site": {"nearest_neighbours_A": "1 Si at 2.31, 1 Si at 2.34, 1 Si at 2.36, 1 Ni at 2.44, 1 Ni at 2.52, 1 Si at 2.58, 1 Ni at 2.71", "height_over_the_clean_slab's_outermost_atom_A": 0.55, "most_displaced_atom_of_the_slab": "Ni, by 1.11 Å, with its neighbours 1 Si at 2.21, 1 Si at 2.25, 1 Si at 2.28, 1 Si at 2.41, 1 Fe at 2.44, 1 Ni at 2.52, 1 Ni at 2.59 Å", "adatom's_Bader_charge_e": 0.2, "adatom's_Hirshfeld_moment_muB": 2.53, "cell's_moment_muB": 2.17, "change_in_the_work_function_eV": 0.02, "atoms_around_the_adatom_A": "Fe 0.00 0.00 0.00; Si 0.26 -2.26 -0.41; Si -0.32 1.10 -2.03; Si -2.28 0.36 -0.48; Ni 1.06 2.16 -0.37; Ni 1.18 -0.70 -2.11; Si 2.50 0.43 -0.46; Ni -1.34 -1.23 -2.01; Ni -1.41 2.58 -0.61; Ni -1.48 -3.70 -0.58; Si 2.05 -2.86 -2.04; Si 2.03 2.84 -2.24"}, "saddle of the hop in the easiest direction": {"energy_over_the_lowest_site_eV": 1.015, "nearest_neighbours_A": "1 Si at 2.26, 1 Si at 2.31, 1 Ni at 2.77", "height_over_the_clean_slab's_outermost_atom_A": 1.3, "most_displaced_atom_of_the_slab": "Si, by 0.90 Å", "adatom's_Bader_charge_e": 0.26, "adatom's_Hirshfeld_moment_muB": 3.38, "cell's_moment_muB": 3.38, "change_in_the_work_function_eV": -0.24, "adatom's_rough_share_of_the_motion_along_the_path": 0.92, "atoms_around_the_adatom_A": "Fe 0.00 0.00 0.00; Si 1.29 1.39 -1.21; Si -1.44 -1.36 -1.18; Ni -0.41 0.27 -2.73; Ni -0.53 2.68 -1.28; Si 0.43 -1.94 -2.76; Ni 2.10 -0.33 -2.71; Ni 1.96 -2.78 -1.35; Ni -0.54 -3.58 -1.40; Si -2.02 1.89 -2.77; Ni -2.98 -0.33 -2.71; Si 3.69 -1.40 -1.32"}, "saddle of the hop in another direction": {"energy_over_the_lowest_site_eV": 1.7, "nearest_neighbours_A": "1 Ni at 2.25, 1 Si at 2.31", "height_over_the_clean_slab's_outermost_atom_A": 1.81, "most_displaced_atom_of_the_slab": "Ni, by 0.89 Å", "adatom's_Bader_charge_e": 0.3, "adatom's_Hirshfeld_moment_muB": 3.46, "cell's_moment_muB": 3.78, "change_in_the_work_function_eV": -0.56, "adatom's_rough_share_of_the_motion_along_the_path": 0.96, "atoms_around_the_adatom_A": "Fe 0.00 0.00 0.00; Ni 0.27 -1.15 -1.92; Si -0.67 1.30 -1.79; Ni -2.26 -0.31 -1.75; Ni 2.70 -0.29 -1.80; Si 1.22 0.59 -3.27; Si 2.08 -2.55 -1.85; Si -1.35 -1.26 -3.52; Si -0.49 -3.58 -1.86"}, "other site 1": {"energy_over_the_lowest_site_eV": 1.616, "nearest_neighbours_A": "1 Ni at 2.29, 1 Si at 2.36, 1 Ni at 2.42", "height_over_the_clean_slab's_outermost_atom_A": 1.83, "most_displaced_atom_of_the_slab": "Ni, by 0.86 Å", "adatom's_Bader_charge_e": 0.35, "adatom's_Hirshfeld_moment_muB": 3.42, "cell's_moment_muB": 3.7, "change_in_the_work_function_eV": -0.58, "atoms_around_the_adatom_A": "Fe 0.00 0.00 0.00; Ni 1.00 -0.80 -1.90; Si 0.07 1.55 -1.78; Ni -1.60 0.04 -1.81; Si -2.35 -2.19 -1.85; Si -0.61 -0.93 -3.54; Si 0.24 -3.27 -1.85; Si 1.95 0.91 -3.29; Ni 3.47 0.04 -1.87; Si 2.83 -2.20 -1.86"}}, "in_the_other_searches": {"rev-vdW-DF2": {"lowest site": {"nearest_neighbours_A": "2 Si at 2.25, 1 Si at 2.27, 1 Ni at 2.43, 1 Si at 2.50, 1 Ni at 2.55, 1 Ni at 2.65, 1 Ni at 2.80", "size_of_the_adatom's_moment_muB": 1.41}, "saddle of the easiest hop": {"nearest_neighbours_A": "1 Si at 2.22, 1 Si at 2.27, 1 Ni at 2.76", "size_of_the_adatom's_moment_muB": 2.95}}}, "clean_surface": {"work_function_eV": {"r²SCAN+rVV10": 4.83, "rev-vdW-DF2": 4.97, "RPBE": 4.65}, "top_layer's_d_band_centre_from_the_Fermi_level_eV": {"r²SCAN+rVV10": {"Ni": -1.93}}}, "free_atom": {"moment_muB": {"r²SCAN+rVV10": 4.0, "rev-vdW-DF2": 4.0, "RPBE": 4.0}}, "notes_on_the_results": {"doubts": ["At the lowest site an atom far from the adatom has moved by 0.7 Å, so its energy probably depends on the cell's size.", "At the saddle of the hop in the easiest direction an atom far from the adatom has moved by 0.8 Å, so its energy probably depends on the cell's size.", "At the saddle of the hop in another direction an atom far from the adatom has moved by 0.8 Å, so its energy probably depends on the cell's size.", "At the other site 1 an atom far from the adatom has moved by 0.8 Å, so its energy probably depends on the cell's size.", "The methods give the adatom unlike spins at its lowest site, with 2.5 μB in r²SCAN+rVV10, 1.4 μB in rev-vdW-DF2 and 2.0 μB in RPBE."]}, "run_times": ["r²SCAN+rVV10 relaxation of a clean slab (80 atoms): 416 s on 16 vCPUs (AMD EPYC).", "search for sites and paths on the learned potential PET-OMat-S v1.0.0 (81 atoms): 670 s on 8 vCPUs (AMD EPYC).", "r²SCAN+rVV10 single points that steer the search in the DFT code, 20 runs (81 atoms): 11 to 23 s each on one H100.", "search for sites and paths on the learned potential PET-OMat-S v1.0.0, corrected to the DFT points so far, 8 runs (81 atoms): 214 to 1,944 s each on 8 vCPUs (AMD EPYC, Intel Xeon).", "r²SCAN+rVV10 points that settle a minimum, and its search for lower states, in the DFT code, 3 runs (81 atoms): 42 to 48 s each on one H100.", "r²SCAN+rVV10 points that settle a saddle, and its search for lower states, in the DFT code, 5 runs (81 atoms): 39 to 57 s each on one H100.", "r²SCAN+rVV10 single point of a clean slab, with the search for lower states, in the DFT code (80 atoms): 361 s on 16 vCPUs (AMD EPYC).", "r²SCAN+rVV10 states of a free atom in the DFT code (1 atoms): 74 s on 8 vCPUs (AMD EPYC).", "r²SCAN+rVV10 single points for the adatom's vibrations in the DFT code, 3 runs (81 atoms): 35 to 47 s each on one H100.", "rev-vdW-DF2 relaxation of a clean slab, 2 runs (80 atoms): 69 to 359 s each on 16 vCPUs (AMD EPYC).", "rev-vdW-DF2 single point of a clean slab, with the search for lower states, in the DFT code (80 atoms): 268 s on 16 vCPUs (AMD EPYC).", "rev-vdW-DF2 states of a free atom in the DFT code (1 atoms): 234 s on 8 vCPUs (AMD EPYC).", "rev-vdW-DF2 points that settle a minimum, and its search for lower states, in the DFT code, 2 runs (81 atoms): 37 to 39 s each on one H100.", "rev-vdW-DF2 points that settle a saddle, and its search for lower states, in the DFT code, 6 runs (81 atoms): 32 to 61 s each on one H100.", "rev-vdW-DF2 single points that steer the search in the DFT code, 13 runs (81 atoms): 11 to 16 s each on one H100.", "RPBE relaxation of a clean slab, 2 runs (80 atoms): 72 to 284 s each on 16 vCPUs (AMD EPYC).", "RPBE single point of a clean slab, with the search for lower states, in the DFT code (80 atoms): 242 s on 16 vCPUs (AMD EPYC).", "RPBE states of a free atom in the DFT code (1 atoms): 76 s on 8 vCPUs (AMD EPYC).", "RPBE points that settle a minimum, and its search for lower states, in the DFT code, 2 runs (81 atoms): 33 to 41 s each on one H100.", "RPBE points that settle a saddle, and its search for lower states, in the DFT code, 4 runs (81 atoms): 34 to 43 s each on one H100."]}